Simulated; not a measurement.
{"formula": "SrMgO2", "space_group": "Pnma", "property": "Seebeck coefficient against doping and temperature", "of": {"carriers": "holes"}, "method": {"name": "Boltzmann equation at a constant relaxation time, on r²SCAN's bands with spin–orbit coupling", "program": "The DFT code and BoltzTraP2 26.3.1", "known_error": "In our only tests with gaps over 1 eV in r²SCAN, on three oxides and TiCoSb, whose gaps reach 2.2 eV, it fell short of all 14 measured coefficients, typically by a third. Our checks add no k-points between the lines that a note describes, so a value can occasionally be off by several times what they show, above all where many bands cross near an edge, as in a supercell."}, "notes": ["Each mass is that of one parabolic band with as many holes and the same conductivity or Seebeck coefficient.", "While one sign of carrier conducts, the coefficient depends on how the relaxation time changes with energy, and not on its length. The second set of values has scattering in proportion to the density of states, which in doped crystals missed measurements by more, nearly always falling short, and sometimes had the wrong sign.", "Doping only moves the Fermi level in the static crystal's bands, which is crude at 10²¹ per cm³. Phonon drag and polarons are left out, and whether the crystal can be so doped or so heated isn't calculated.", "The remaining notes are on the crystal's structure and ground state.", "The gap in r²SCAN is typically 20 to 30% too narrow, by our tests."], "caution": "Some of these results are doubtful; see the notes after them.", "values": {"net_doping_per_cm3": [1e+18, 1e+19, 1e+20, 1e+21], "seebeck_coefficient_microvolt_per_K": {"300 K": [728, 529, 332, 140], "600 K": [793, 594, 396, 200], "900 K": [832, 633, 435, 238]}, "seebeck_coefficient_with_scattering_by_density_of_states_microvolt_per_K": {"300 K": [700, 502, 307, 126], "600 K": [768, 570, 372, 175], "900 K": [800, 602, 404, 205]}, "seebeck_coefficient_by_axis_microvolt_per_K": {"a": {"300 K": [721, 523, 325, 134], "600 K": [785, 587, 389, 193], "900 K": [822, 623, 425, 228]}, "b": {"300 K": [782, 583, 385, 184], "600 K": [836, 638, 439, 239], "900 K": [878, 680, 482, 284]}, "c": {"300 K": [788, 590, 391, 186], "600 K": [834, 636, 437, 235], "900 K": [875, 676, 478, 280]}}, "conductivity_over_relaxation_time_1e18_per_ohm_m_s": {"300 K": [0.011, 0.11, 1.1, 10], "600 K": [0.0093, 0.093, 0.93, 8.9], "900 K": [0.0078, 0.078, 0.78, 7.4]}, "conductivity_over_relaxation_time_by_axis_1e18_per_ohm_m_s": {"a": {"300 K": [0.03, 0.3, 2.9, 27], "600 K": [0.024, 0.24, 2.4, 22], "900 K": [0.019, 0.19, 1.9, 18]}, "b": {"300 K": [0.0019, 0.019, 0.19, 2.2], "600 K": [0.0024, 0.024, 0.24, 2.5], "900 K": [0.0024, 0.024, 0.24, 2.5]}, "c": {"300 K": [0.0014, 0.014, 0.15, 1.8], "600 K": [0.0018, 0.018, 0.18, 1.9], "900 K": [0.0019, 0.018, 0.19, 1.9]}}, "fermi_level_below_the_valence_band_top_eV": {"300 K": [-0.16, -0.1, -0.04, 0.04], "600 K": [-0.37, -0.25, -0.13, 0.0], "900 K": [-0.6, -0.42, -0.24, -0.05]}, "conductivity_mass_in_electron_masses": {"300 K": [2.6, 2.6, 2.6, 2.8], "600 K": [3.0, 3.0, 3.0, 3.2], "900 K": [3.6, 3.6, 3.6, 3.8]}, "seebeck_mass_in_electron_masses": {"300 K": [6.1, 6.1, 6.1, 5.6], "600 K": [5.1, 5.1, 5.1, 4.8], "900 K": [4.6, 4.6, 4.6, 4.4]}, "highest_power_factor_over_relaxation_time_1e10_W_per_m_K2_s": {"300 K": 21, "600 K": 36, "900 K": 42}, "doping_at_that_power_factor_per_cm3": {"300 K": 7e+20, "600 K": 1e+21, "900 K": 1e+21}, "seebeck_coefficient_at_that_power_factor_microvolt_per_K": {"300 K": 171, "600 K": 200, "900 K": 238}, "gap_of_these_bands_eV": 4.38}, "structure": {"cell": {"a": 5.828, "b": 3.35, "c": 11.313}, "sites": [["Sr", "4c", 0.1723, 0.25, 0.1309], ["Mg", "4c", 0.3152, 0.25, 0.8685], ["O", "4c", 0.0712, 0.25, 0.7435], ["O", "4c", 0.25, 0.25, 0.4585]], "relaxed_in": "r²SCAN", "starting_structure": "a calculated one from the Open Quantum Materials Database"}, "ground_state": {"method": "r²SCAN", "program": "dft", "energy_above_hull_meV_per_atom": 104, "magnetic_order": "none"}, "notes_on_the_results": {"notes": ["The bands have a gap of 4.38 eV, against a gap of 4.38 eV without spin–orbit coupling.", "Within 0.3 eV of their top, the valence bands have maxima at Γ (one valley), at the zone-boundary point k = (0, 0, 0.5) (one valley, 0.02 eV lower) and at Γ (one valley, 0.07 eV lower). Here k is in the reciprocal axes of the conventional cell. Valleys with a barrier of under 15 meV between them count as one. Where two bands cross, the interpolation can make the crossing look like a valley.", "The sums count the calculated bands' states within 1.2 eV of the band edges, with BoltzTraP2's limit on the Fermi function's argument (fd._FD_XMAX) set to 60. For the second set, our script finds the mean squared velocity at each energy in bins of 0.005 meV, on up to eight randomly shifted k-meshes.", "BoltzTraP2 interpolated the bands from 648 k-points that symmetry leaves distinct, and misses further points near the edges by about 1 meV. The crystal's lattice planes lie up to 11.3 Å apart, so each k-point near a band edge was put on a line of 16 across the zone, at right angles to those planes. As a check, the sums were repeated with lines of half as many, and with a Fourier series that is smoother from one line to the next, each time with other random shifts. That changes the given tables of Seebeck coefficients and conductivities by 3% or less, with a coefficient's size taken as at least 86 μV/K and at most 500.", "The values without an axis are for grains of all orientations side by side. It can conduct under 5% as well along c as it does at best, so the coefficient there is of little use.", "The highest power factor is sought among the dopings of 10¹⁷ to 10²¹ per cm³ that give the coefficient the carriers' own sign, and leave the Fermi level within 0.5 eV of the gap. At 600 and 900 K it is still rising at one of those limits.", "The remaining notes are on the crystal's structure and ground state.", "Started from a learned potential's guess instead, DFT relaxes the crystal into another form, with space group Pnma and 13.22 Å³ per atom, which is 17 meV per atom lower, and which the energy above the hull doesn't count."]}, "run_times": {"this_property": ["r²SCAN+SOC single point with band energies, 3 runs (16 atoms, 48 k-points): from 10 s (bands at 29 k-points) to 27 s (bands at 99 k-points) on 16 vCPUs (AMD EPYC), summing to 51 s.", "r²SCAN+SOC single point with band energies, 3 runs (16 atoms, 48 k-points): from 38 s to 72 s (both of those: bands at 170 k-points) on 16 vCPUs, summing to 2.5 min.", "BoltzTraP2, band interpolation and Boltzmann transport, 3 runs (16 atoms, 20 bands): from 20 s (354 irreducible k-points) to 46 s (648 irreducible k-points) on 4 vCPUs (AMD EPYC), summing to 1.8 min.", "BoltzTraP2, band interpolation and search for valleys (16 atoms, 20 bands, 145 irreducible k-points): 2 s on 4 vCPUs (Intel Xeon).", "Together these used 61 vCPU-minutes."]}}